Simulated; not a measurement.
{"formula": "LiEuUF8", "space_group": "I-4", "property": "relaxed structure and formation energy", "method": {"name": "r²SCAN+U (U = 1 eV on uranium)", "program": "dft", "known_error": "On oxides and halides of Ce and uranium in our tests, it missed measured formation enthalpies by 0.04 eV per atom on average."}, "notes": ["A learned potential took the relaxation's first steps, and DFT finished it. No distortion of lower symmetry was looked for, except any that an order of spins or orbitals brings, so the crystal may be unstable against one.", "The values with spin–orbit coupling rest on a further run, with no atom moved and the spins started along c. All the others leave it out.", "The hull is built from a list of measured and predicted phases of these elements, in the same method. Most of those were relaxed by a learned potential and then loosely by DFT, which in a few left the potential's cell as it was.", "The energies of the metals with a U, and of O₂, F₂ and Cl₂, each have a shift that is fitted to measured formation enthalpies.", "In our tests on fluorides of Cr and Co, the method favoured the metal's higher valence by about 0.2 eV per metal atom, which bears on the energy above the hull.", "The states at the Fermi level are averaged over about 0.1 eV.", "A label such as F1 counts that element's sites, in the structure's order.", "Our list of phases has no other structure of this formula, so none was compared.", "r²SCAN can make the volume of a compound of divalent Eu 5% too small. It also binds trivalent Eu too weakly, by about 0.6 eV for each Eu atom beyond its usual error, in our test against measurement.", "The moments on uranium are the spins alone, without the orbital moment, which opposes the spin and is usually as large or larger. The real moments on uranium, and their order, may be quite different, or they may vanish.", "Uranium has no stable isotope, so this crystal is radioactive.", "The formation energy isn't corrected for spin–orbit coupling.", "r²SCAN+U can choose the wrong magnetic order, or give one to a crystal that really has none."], "caution": "Some of these results are doubtful; see the notes after them.", "structure": {"cell": {"a": 5.308, "c": 11.126}, "sites": [["Li", "2a", 0, 0, 0], ["Eu", "2c", 0, 0.5, 0.25], ["U", "2b", 0, 0, 0.5], ["F", "8g", 0.17, 0.2025, 0.6582], ["F", "8g", 0.1669, 0.7234, 0.0749]], "relaxed_in": "r²SCAN+U (U = 1 eV on uranium)", "before_relaxation": {"source": "a calculated one, made by putting other elements into a structure from the Materials Project or the Crystallography Open Database and relaxing it with the learned potential PET-OMat", "space_group": "I-4", "cell": {"a": 5.399, "c": 11.286}, "sites": [["Li", "2a", 0, 0, 0], ["Eu", "2c", 0, 0.5, 0.25], ["U", "2b", 0, 0, 0.5], ["F", "8g", 0.1652, 0.1994, 0.6529], ["F", "8g", 0.1769, 0.7256, 0.0736]]}}, "values": {"formation_energy_eV_per_atom": -3.836, "energy_above_hull_meV_per_atom": 46, "band_gap_eV": 0.0, "states_at_fermi_level_per_eV_per_atom": 0.93, "unenhanced_sommerfeld_coefficient_mJ_per_K2_per_mol_of_atoms": 2.2, "density_g_per_cm3": 5.82, "volume_Å3_per_atom": 14.25, "magnetic_order": "ferromagnetic", "kind_of_order_is_decided_in_this_method": false, "net_moment_μB_per_formula_unit": 8.0, "band_gap_with_spin_orbit_eV": 0.0, "states_at_fermi_level_with_spin_orbit_per_eV_per_atom": 0.95, "dimensions_of_bonding": 3, "is_polar": false, "nearest_neighbours_Å": {"Li–F": 1.91, "U–F": 2.25, "Eu–F": 2.29}, "neighbours": {"Li": "4 F at 1.91 Å [LiF₄, with angles of 101 and 128°]", "Eu": "8 F (4 at 2.29 and 4 at 2.45 Å) [EuF₈ triangular dodecahedron]", "U": "8 F (4 at 2.25 and 4 at 2.29 Å) [UF₈ triangular dodecahedron]", "F1": "1 U at 2.25 Å and 1 Eu at 2.29 Å", "F2": "1 Li at 1.91 Å, 1 U at 2.29 Å and 1 Eu at 2.45 Å"}, "shortest_distances_of_other_pairs_Å": {"Li–U": 3.75, "Li–Eu": 3.84, "Eu–U": 3.84}, "lowest_mixture_of_other_formulas": [{"formula": "LiUF6", "space_group": "R-3", "share_of_atoms": 0.364, "formation_energy_eV_per_atom": -3.646, "structure_is_from": "our own calculations"}, {"formula": "Eu2F5", "space_group": "C2/c", "share_of_atoms": 0.318, "formation_energy_eV_per_atom": -4.231, "structure_is_from": "our own calculations"}, {"formula": "LiUF5", "space_group": "I4_1/a", "share_of_atoms": 0.318, "formation_energy_eV_per_atom": -3.801, "structure_is_from": "the Materials Project"}], "energy_above_that_mixture_meV_per_atom": 46}, "notes_on_the_results": {"notes": ["Through its 4 F, Li shares corners with 4 Eu and 4 U. Through its 8 F, Eu shares edges with 4 U, and corners with 4 Li. Through its 8 F, U shares edges with 4 Eu, and corners with 4 Li.", "The formation energy is relative to bcc Li, distorted bcc Eu (antiferromagnetic in r²SCAN), uranium's fitted energy and F₂'s fitted energy.", "Its Eu has a moment of about 6 μB, which marks it as trivalent, or nearly so. The real trivalent ion has no moment in its ground state, since its orbital moment, which is left out here, cancels its spin. r²SCAN+U also puts its one empty majority-spin 4f level at or just above the Fermi level, which closes any real gap or makes it far too narrow.", "The magnetic order is undecided, since the lowest states are too close to rank with confidence.", "An order of the f orbitals strains the crystal by up to 0.9% and shifts atoms by up to 0.04 Å, which is averaged out in the structure that is given. Before that averaging, U has 8 F at 2.23 to 2.31 Å; Eu has 8 F at 2.28 to 2.46 Å.", "Occupations of the f shells' natural orbitals, out of 1 for each spin, with U = 1 eV on uranium: U, majority 0.98, 0.80, 0.10, 0.07 × 2, 0.06, 0.05 and minority 0.09, 0.06 × 2, 0.05 × 2, 0.04, 0.03. These 5f orbitals are found without spin–orbit coupling, which would mix them, so the real states are combinations of them.", "The electrons with a U may settle in several states, and this is the lowest that a search found in this cell. The orbitals with a U have less symmetry than the starting structure, and the atoms were free to follow.", "Any gap is under 0.05 eV. Its Fermi level lies less than 0.1 eV above a gap of about 0.4 eV, with 1 electron between them for every 11 atoms, and less than 0.1 eV below a gap of about 1.4 eV, with 1 hole between them for every 11 atoms. r²SCAN puts europium's filled 4f states too high, which often closes a gap, and then makes its magnetic order unreliable. In that functional the crystal's electrons nearly fill whole bands, so the real one may well be a semiconductor."]}, "run_times": {"relaxation_and_ground_state": ["r²SCAN+U single point, 6 runs (11 atoms, spin-polarised): from 51 s to 11 min (both of those: 75 k-points) on 4 vCPUs, summing to 31 min.", "r²SCAN+U single point, 22 runs (spin-polarised, light settings): from 75 s (11 atoms, 150 k-points) to 23 min (22 atoms, 75 k-points) on 16 vCPUs, summing to 2.3 h.", "r²SCAN+U single point, 4 runs (22 atoms, spin-polarised): from 28 min (392 k-points) to 44 min (336 k-points) on 32 vCPUs (Intel Xeon), summing to 2.3 h.", "r²SCAN+U search for the lowest filling of the orbitals, 3 runs (11 atoms, spin-polarised, light settings): from 3.2 min (3×3×3 k-mesh) to 4.8 min (16 k-points) on 4 vCPUs, summing to 12 min.", "r²SCAN+U relaxation, 2 runs (11 atoms, spin-polarised): 7.2 min (640 k-points, 2 steps) and 7.4 min (245 k-points, 10 steps) on 16 vCPUs (AMD EPYC).", "r²SCAN+U relaxation, 6 runs (spin-polarised): from 21 min (22 atoms, 144 k-points, 2 steps) to 1.8 h (22 atoms, 144 k-points, 12 steps) on 32 vCPUs, summing to 5.4 h.", "r²SCAN+U relaxation, with its SCF unconverged, 5 runs (spin-polarised): from 2.4 min (11 atoms, 294 k-points) to 12 min (22 atoms, 392 k-points) on 16 vCPUs (AMD EPYC), summing to 28 min.", "r²SCAN+U single point, with its SCF unconverged, 5 runs (22 atoms, spin-polarised): from 4.7 min (75 k-points, light settings) to 13 min (392 k-points) on 16 vCPUs (Intel Xeon), summing to 37 min.", "r²SCAN+U single point with band energies, with its SCF unconverged, 3 runs (11 atoms, 640 k-points, spin-polarised): from 4.8 min (bands at 410 k-points) to 6.9 min (bands at 37 k-points) on 16 vCPUs, summing to 17 min.", "r²SCAN+U single point with band energies, 3 runs (11 atoms, 640 k-points, spin-polarised): from 2.8 min (bands at 37 k-points) to 5.6 min (bands at 410 k-points) on 16 vCPUs, summing to 12 min.", "r²SCAN+U single point with density of states (11 atoms, 160 k-points, 1,280-point k-mesh for the density of states, spin-polarised): 3.9 min on 16 vCPUs (Intel Xeon).", "r²SCAN+U+SOC single point with density of states, stopped by an error (11 atoms, 160 k-points, 1,280-point k-mesh for the density of states): 14 min on 16 vCPUs (Intel Xeon).", "r²SCAN+U+SOC single point with density of states (11 atoms, 160 k-points, 1,280-point k-mesh for the density of states): 32 min on 32 vCPUs (Intel Xeon).", "Together these used 337 vCPU-hours."]}}